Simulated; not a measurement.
{"formula": "NbVCoPt", "space_group": "Pmmm", "property": "magnetic ground state among collinear orders", "method": {"name": "r²SCAN", "program": "dft", "known_error": "On metals of V to Ni other than oxides and halides in our tests, it told rightly whether a magnet has a net moment or is an antiferromagnet in 82 of 96, made strong magnets' net moments 14% too large on average, and gave moments to 13 of 22 that have no magnetic order. Its competing phases and elements may have used any of our builds. Put on one zero, their energies agreed within 0.13 meV per atom in nine of ten, but about one magnetic run in fifty ended in another state."}, "notes": ["The moments are spins alone, and a site's is that within a sphere whose radius is about 0.4 of its atom's shortest bond.", "The values with spin–orbit coupling rest on a further run, with no atom moved and the spins started along c. All the others leave it out.", "r²SCAN puts the magnetic metals Cr, Fe and Co too low in energy beside many of their compounds, so one that has been made can seem unstable, most of all where that element is among its competing phases.", "Plain r²SCAN's moments in the antiferromagnetic metals that we tested were about right where the measured ones are large, but 1 to 2 μB too high where those are about 2 μB or less. Plain r²SCAN also gives moments, small or large, to many metals that have no magnetic order."], "caution": "Some of these results are doubtful; see the notes after them.", "values": {"magnetic_order": "antiferromagnetic", "kind_of_order_is_decided_in_this_method": true, "net_moment_μB_per_formula_unit": 0.0, "site_moments_μB": {"V": [1.04, -1.04], "Co": [1.34, -1.34]}, "with_spin_orbit": {"sizes_of_spin_moments_μB": {"V": 1.06, "Co": 1.34}}, "without_it_on_the_same_k_points": {"sizes_of_spin_moments_μB": {"V": 1.07, "Co": 1.34}}, "list_of_orders": [{"order": "the ground state's order (spins opposed in half of the Co–V pairs at 2.74 Å, none of the V–V pairs at 3.77 Å, all at 3.85 Å and all of the Co–Co pairs at 3.85 Å)", "energy_meV_per_magnetic_atom": -54}, {"order": "spins opposed in all of the Co–Co pairs at 3.85 Å (no moment on V)", "energy_meV_per_magnetic_atom": -47}, {"order": "spins opposed in half of the Co–V pairs at 2.74 Å, all of the V–V pairs at 3.77 Å, all at 3.85 Å and all of the Co–Co pairs at 3.85 Å", "energy_meV_per_magnetic_atom": -45}, {"order": "spins opposed in all of the Co–V pairs at 2.74 Å, all of the V–V pairs at 3.77 Å, none at 3.85 Å and none of the Co–Co pairs at 3.85 Å", "energy_meV_per_magnetic_atom": -10.6}, {"order": "Co opposed to V (spins opposed in all of the Co–V pairs at 2.74 Å, none of the V–V pairs at 3.77 Å, none at 3.85 Å and none of the Co–Co pairs at 3.85 Å) (0.6 μB on V)", "energy_meV_per_magnetic_atom": 0}]}, "structure": {"cell": {"a": 3.798, "b": 3.835, "c": 3.911}, "sites": [["Nb", "1a", 0, 0, 0], ["V", "1d", 0.5, 0, 0.5], ["Co", "1f", 0.5, 0.5, 0], ["Pt", "1g", 0, 0.5, 0.5]], "relaxed_in": "r²SCAN", "starting_structure": "a calculated one from the Alexandria database"}, "ground_state": {"method": "r²SCAN", "program": "dft", "energy_above_hull_meV_per_atom": 86}, "notes_on_the_results": {"notes": ["By their coarse meshes of k-points, the list's energies can be several meV off.", "Spins are opposed in half of the Co–V pairs at 2.74 Å and in none of the Co–Co pairs at 3.80 Å. The spins form alternating (011) layers, 2.7 Å apart.", "This is the lowest state found from 11 collinear starts. The list's distances and energies, per V or Co atom, are from rougher runs with fewer k-points, on the structure relaxed from parallel spins. With the two compared states relaxed and with the full k-points, this state lies 54 meV per V or Co atom below the state that parallel spins led to. Some spins of a parallel start turned over by themselves, so there is no relaxed parallel state to compare with. The list leaves out further states, from −18.0 up.", "In its magnetic order, a distortion strains the crystal by up to 0.2%, which is averaged out in the structure that is given."]}}